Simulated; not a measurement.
{"material": "amorphous Ba₀.₇Nb₀.₃O₁.₄₅ on GaN", "family": "amorphous insulators on GaN and silicon carbide", "design": {"channel": "GaN", "host": "Ba", "guest": "Nb", "share": 0.3, "nitrogen": 0}, "what": "one cell of amorphous Ba₀.₇Nb₀.₃O₁.₄₅", "formula": "Ba28Nb12O58", "method": "Quenched from the melt with the learned potential PET-MAD, which also gave the vibrations, and relaxed with its cell in r²SCAN (our DFT code). The gap with vibrations is from one snapshot, so its difference from the gap at rest is noisy. A gap is at Γ. It passes over one filled level for every 20 anions, and up to as many empty ones that are spread over fewer than ten atoms. Our DFT code is version 0.2.0, and VASP is version 6.6.1, in our patched build r10. PET-MAD gives forces in two ways, as the gradient of its energy and by a quicker direct prediction, which needn't agree with it. This cell was quenched with the gradient, and the glasses in the method's own check against measurements with the direct forces. The optical permittivity is from r²SCAN in VASP.", "check_against_measurements": {"summary": "Barriers for holes were compared with 18 photoemission values from three groups, mostly of simple oxides on GaN. A change of insulator within one group's values was 0.63 eV off, against 1.03 eV for predicting no change, but among the metal oxides alone it was hardly better than predicting no change. Barriers for electrons failed the same check (1.6 eV off, no better than no change), and oxynitrides, the interface's own dipole and the other properties are unchecked.", "properties": {"barrier for holes": {"bar": "missed, with an error in a change of 0.63 eV, where 0.5 was allowed and predicting no change gives 1.03", "least_change_taken_as_resolved": "0.65 eV"}}, "failed": {"barrier for electrons": "an error in a change of 1.63 eV, against a bar of 0.50 and 1.60 for predicting no change"}}, "known_limit": "Against 12 measured cases on GaN and SiC, ten of this method's conduction edges were within about 0.8 eV, as often high as low. MgO's was about 3 eV too low, and that of an oxide of Al and Ti 1.5 eV too high. So a change in the barrier for electrons between insulators was no better than predicting none.", "caveats": ["By our own rule, a cell is partly crystallised if its cations' strongest Bragg peak is over half a perfect crystal's. Glassy ones have 0.15 to 0.4 of it, and some lie between.", "The hybrid's gaps of these glasses can miss those of real films by about 2 eV either way. Silica's is 9.9 eV against a measured 8.9 (Afanas'ev and Stesmans, 2000), and MgO's barriers on GaN are 2.3 eV for holes and 0.1 for electrons, against a measured 1.2 and 2.8 (Supardan and colleagues, 2019)."], "quench_ps": 13.8, "partly_crystallised": false, "density_g_cm3": 4.982, "optical_permittivity_zz": 3.388, "gap_ev": {"r2scan": 3.485, "hse06": 4.42, "dielectric_dependent_pbe0": 5.529, "dielectric_dependent_pbe0_with_vibrations": 5.469}, "cations": {"Ba": {"anions_around": 6.179, "median_bond_angstrom": 2.721}, "Nb": {"anions_around": 4.75, "median_bond_angstrom": 1.898}}, "largest_force_left_ev_angstrom": 0.222, "structure_from_learned_potential": {"lattice_angstrom": [[12.681, 0.0, 0.0], [0.0, 12.681, 0.0], [0.0, 0.0, 12.681]], "sites_fractional": [["O", 0.79, 0.256, 0.167], ["Ba", 0.6011, 0.3018, 0.0656], ["Ba", 0.2445, 0.8846, 0.3439], ["O", 0.7089, 0.858, 0.9321], ["Ba", 0.7593, 0.9876, 0.5817], ["Ba", 0.3993, 0.0097, 0.6095], ["O", 0.3293, 0.6811, 0.9961], ["O", 0.5668, 0.3272, 0.4391], ["Nb", 0.5217, 0.9666, 0.333], ["O", 0.5716, 0.7249, 0.7789], ["O", 0.6131, 0.4796, 0.1688], ["O", 0.2838, 0.6826, 0.4336], ["O", 0.1808, 0.2906, 0.4402], ["O", 0.3464, 0.8054, 0.6009], ["Nb", 0.693, 0.5753, 0.0792], ["Ba", 0.2249, 0.4908, 0.3574], ["O", 0.4715, 0.4104, 0.9354], ["O", 0.9585, 0.6112, 0.7822], ["O", 0.0856, 0.1886, 0.9812], ["Ba", 0.8805, 0.4603, 0.8872], ["Nb", 0.9606, 0.9597, 0.1938], ["Ba", 0.4845, 0.8082, 0.1054], ["O", 0.8323, 0.3633, 0.3459], ["O", 0.0038, 0.2232, 0.2241], ["O", 0.3245, 0.9374, 0.8721], ["Nb", 0.1155, 0.2391, 0.8445], ["O", 0.0901, 0.9986, 0.2483], ["O", 0.5644, 0.5462, 0.5196], ["O", 0.0199, 0.4404, 0.2816], ["Ba", 0.9554, 0.6124, 0.1864], ["O", 0.7971, 0.3345, 0.7073], ["Ba", 0.0518, 0.9738, 0.6665], ["O", 0.5808, 0.6464, 0.0204], ["Ba", 0.5894, 0.518, 0.822], ["O", 0.3293, 0.1359, 0.9883], ["O", 0.5111, 0.9834, 0.0041], ["O", 0.1575, 0.1061, 0.7964], ["Ba", 0.1231, 0.5051, 0.7421], ["Ba", 0.9301, 0.7176, 0.5889], ["O", 0.9196, 0.9185, 0.5199], ["Nb", 0.9138, 0.3358, 0.2166], ["Ba", 0.16, 0.0016, 0.9958], ["Ba", 0.9611, 0.4536, 0.472], ["O", 0.1069, 0.7825, 0.9758], ["Ba", 0.884, 0.1908, 0.9893], ["Nb", 0.2095, 0.7295, 0.0659], ["O", 0.8696, 0.1033, 0.7298], ["Ba", 0.1603, 0.3313, 0.1085], ["O", 0.1583, 0.0863, 0.5453], ["O", 0.5241, 0.3741, 0.6816], ["Ba", 0.7132, 0.1985, 0.355], ["Nb", 0.4132, 0.0454, 0.9146], ["O", 0.6208, 0.9041, 0.2296], ["O", 0.6899, 0.1708, 0.948], ["O", 0.265, 0.6297, 0.6959], ["O", 0.2597, 0.8464, 0.1367], ["Ba", 0.6982, 0.0081, 0.0755], ["Ba", 0.9088, 0.7617, 0.9084], ["O", 0.1888, 0.3584, 0.9012], ["Nb", 0.8879, 0.2314, 0.6578], ["O", 0.322, 0.3782, 0.2192], ["O", 0.8321, 0.6179, 0.0183], ["Nb", 0.5035, 0.4143, 0.5399], ["O", 0.3434, 0.2053, 0.5752], ["Ba", 0.4792, 0.7299, 0.4784], ["O", 0.8166, 0.1797, 0.5348], ["Ba", 0.3708, 0.3069, 0.8017], ["Ba", 0.3714, 0.7534, 0.8019], ["Nb", 0.1994, 0.2279, 0.5697], ["Ba", 0.6936, 0.5132, 0.3559], ["Ba", 0.3874, 0.234, 0.3546], ["Ba", 0.7793, 0.8085, 0.3357], ["O", 0.9797, 0.2824, 0.8071], ["O", 0.9417, 0.8162, 0.2104], ["O", 0.1243, 0.8057, 0.5821], ["O", 0.7027, 0.4578, 0.9755], ["Ba", 0.4124, 0.5077, 0.0905], ["O", 0.1849, 0.3045, 0.7001], ["O", 0.4378, 0.8401, 0.3026], ["Ba", 0.6487, 0.1796, 0.767], ["O", 0.7883, 0.8182, 0.7229], ["O", 0.7393, 0.6458, 0.2081], ["O", 0.8539, 0.0181, 0.2745], ["O", 0.3915, 0.0206, 0.4013], ["Ba", 0.0038, 0.1257, 0.4078], ["O", 0.943, 0.3969, 0.0825], ["O", 0.3672, 0.4265, 0.4977], ["O", 0.5487, 0.1055, 0.2774], ["O", 0.4563, 0.1205, 0.7945], ["Nb", 0.6627, 0.8395, 0.7954], ["O", 0.5971, 0.9285, 0.4549], ["O", 0.1145, 0.5869, 0.5476], ["Nb", 0.2212, 0.6978, 0.5691], ["O", 0.9408, 0.994, 0.0513], ["O", 0.1669, 0.6216, 0.1552], ["O", 0.6026, 0.9573, 0.732], ["O", 0.8495, 0.6261, 0.43], ["O", 0.0128, 0.2629, 0.5814]]}, "structure_after_r2scan": {"lattice_angstrom": [[13.104, 0.485, -0.222], [0.485, 12.875, -0.001], [-0.222, -0.001, 11.653]], "sites_fractional": [["O", 0.8567, 0.2002, 0.1757], ["Ba", 0.5616, 0.3234, 0.0384], ["Ba", 0.2713, 0.8996, 0.3643], ["O", 0.6784, 0.8506, 0.95], ["Ba", 0.7822, 0.9845, 0.5964], ["Ba", 0.39, 0.026, 0.6418], ["O", 0.2353, 0.6607, 0.9621], ["O", 0.5778, 0.3366, 0.4343], ["Nb", 0.5442, 0.9686, 0.3545], ["O", 0.5261, 0.7725, 0.7634], ["O", 0.6662, 0.4374, 0.1815], ["O", 0.2962, 0.6971, 0.4397], ["O", 0.1891, 0.2925, 0.4205], ["O", 0.3038, 0.8434, 0.6043], ["Nb", 0.6794, 0.5547, 0.0877], ["Ba", 0.2354, 0.4998, 0.3602], ["O", 0.425, 0.4404, 0.9223], ["O", 0.9563, 0.6095, 0.8005], ["O", 0.0818, 0.1717, 0.9268], ["Ba", 0.8548, 0.459, 0.8672], ["Nb", 0.9508, 0.9045, 0.1641], ["Ba", 0.512, 0.8038, 0.118], ["O", 0.8794, 0.3587, 0.3273], ["O", 0.064, 0.193, 0.2024], ["O", 0.3024, 0.9849, 0.8787], ["Nb", 0.1039, 0.2578, 0.8021], ["O", 0.077, 0.9334, 0.2375], ["O", 0.5723, 0.5575, 0.5306], ["O", 0.0615, 0.4096, 0.2514], ["Ba", 0.9525, 0.5766, 0.2052], ["O", 0.8244, 0.3664, 0.5861], ["Ba", 0.1138, 0.9608, 0.6727], ["O", 0.55, 0.6204, 0.0329], ["Ba", 0.5383, 0.5546, 0.815], ["O", 0.3168, 0.1338, 0.073], ["O", 0.4982, 0.9893, 0.0123], ["O", 0.1813, 0.1494, 0.7255], ["Ba", 0.1384, 0.5535, 0.7954], ["Ba", 0.9582, 0.7126, 0.5988], ["O", 0.9588, 0.9119, 0.5648], ["Nb", 0.9571, 0.3023, 0.2002], ["Ba", 0.1506, 0.0276, 0.0595], ["Ba", 0.012, 0.4235, 0.4817], ["O", 0.0654, 0.822, 0.0265], ["Ba", 0.8791, 0.1785, 0.9525], ["Nb", 0.1787, 0.7398, 0.0823], ["O", 0.8193, 0.1525, 0.7263], ["Ba", 0.1937, 0.3112, 0.105], ["O", 0.1819, 0.0704, 0.5019], ["O", 0.5381, 0.3771, 0.6883], ["Ba", 0.7224, 0.2324, 0.3225], ["Nb", 0.3903, 0.0729, 0.9539], ["O", 0.6289, 0.9035, 0.2341], ["O", 0.6778, 0.1859, 0.9581], ["O", 0.339, 0.6252, 0.6873], ["O", 0.2801, 0.8266, 0.1234], ["Ba", 0.6957, 0.0237, 0.0895], ["Ba", 0.8755, 0.7554, 0.9282], ["O", 0.1711, 0.3595, 0.8848], ["Nb", 0.8812, 0.235, 0.6157], ["O", 0.3423, 0.3905, 0.2146], ["O", 0.8083, 0.5914, 0.0331], ["Nb", 0.5181, 0.4272, 0.5386], ["O", 0.3346, 0.2086, 0.5791], ["Ba", 0.4867, 0.7451, 0.5203], ["O", 0.8263, 0.1541, 0.4936], ["Ba", 0.3452, 0.3474, 0.751], ["Ba", 0.3314, 0.7898, 0.8323], ["Nb", 0.1921, 0.2137, 0.5514], ["Ba", 0.7339, 0.5026, 0.3913], ["Ba", 0.4027, 0.2353, 0.3611], ["Ba", 0.7725, 0.7899, 0.3327], ["O", 0.9625, 0.2936, 0.7679], ["O", 0.9033, 0.7724, 0.1634], ["O", 0.1497, 0.7581, 0.7016], ["O", 0.6718, 0.4615, 0.9452], ["Ba", 0.3778, 0.5368, 0.0892], ["O", 0.1527, 0.3387, 0.6538], ["O", 0.4589, 0.8504, 0.3234], ["Ba", 0.6207, 0.1894, 0.7623], ["O", 0.7545, 0.8079, 0.7267], ["O", 0.6876, 0.6444, 0.2227], ["O", 0.8607, 0.9617, 0.2692], ["O", 0.4217, 0.0304, 0.4263], ["Ba", 0.9956, 0.0786, 0.3844], ["O", 0.9405, 0.3626, 0.0537], ["O", 0.3814, 0.4287, 0.5075], ["O", 0.5738, 0.1031, 0.295], ["O", 0.4327, 0.1682, 0.848], ["Nb", 0.6358, 0.8553, 0.7977], ["O", 0.6261, 0.9118, 0.4762], ["O", 0.1417, 0.5958, 0.5543], ["Nb", 0.2423, 0.6936, 0.5887], ["O", 0.9086, 0.9782, 0.0308], ["O", 0.1529, 0.6429, 0.1917], ["O", 0.6008, 0.9875, 0.7388], ["O", 0.8882, 0.6109, 0.4173], ["O", 0.0157, 0.2151, 0.5562]]}, "run_times": ["r²SCAN and HSE06 on the channel's crystal in our DFT code (4 atoms): 11 s on 16 vCPUs (Intel Xeon).", "melt and quench of the insulator on the channel with PET-MAD, 10 runs (275 atoms): 850 to 1,820 s each on 16 vCPUs (AMD EPYC, Intel Xeon).", "r²SCAN relaxation of the stack in our DFT code, 10 runs (365 atoms): 582 to 1,491 s each on 16 vCPUs (Intel Xeon).", "melt, quench and vibrations of the glass with PET-MAD, on its energy's gradient, 6 runs (98 atoms): 3,150 to 3,207 s each on 4 vCPUs (AMD EPYC).", "r²SCAN relaxation of the glass in our DFT code, 6 runs (98 atoms): 204 to 1,724 s each on 16 vCPUs (AMD EPYC, Intel Xeon).", "levels of the glass in our DFT code, once with HSE06 and twice with dielectric-dependent PBE0, 6 runs (98 atoms): 315 to 593 s each on 16 vCPUs (AMD EPYC)."]}